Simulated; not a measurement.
{"formula": "GaAl3N4", "space_group": "Pmn2_1", "property": "spontaneous polarisation and its reversal", "method": {"name": "r²SCAN, by the Berry phase along a path from a relaxed non-polar structure, at 0 K", "program": "The DFT code, with our own scripts for that structure, the path, the branch and the barrier", "known_error": "In our tests on 22 ferroelectric phases, the polarisation at 0 K was typically 28% from the one measured at finite temperature and usually too high, by half or more in all five with barriers under 5 meV per atom. At worst it was 6.6 times the measured one in SrBi₂Ta₂O₉ and 3.5 times in Sn₂P₂S₆, or 1.9 and 2.3 times other published values, which we took up only after seeing those misses. No measurement tests the barrier or the field."}, "notes": ["The polarisation is the change from the reference, a non-polar structure halfway to the reversed crystal, on the one branch that the Berry phase follows over 7 points of a path from there to the crystal, which are interpolated and not relaxed. It is the charge that this route carries, and one that moves other atoms, or turns whole molecules, can give another size or the opposite sign.", "The reference was relaxed with its symmetry held, and is given with its own axes, origin and order of sites.", "The shifts of the crystal's sites run from the reference to the crystal, and are measured from the mean of the N atoms.", "The reference is the top of the path. Another route could be easier.", "The ideal field comes from the path's steepest slope of the energy against the polarisation, with the whole crystal turning over at once. Real crystals switch at far lower fields, by moving the walls between domains, if they don't break down first.", "Of five far references that were found, DFT was given only the two that a learned potential, PET-OMat, chose after relaxing each itself. No value here is the potential's.", "The remaining notes are on the crystal's structure and ground state.", "The gap in r²SCAN is typically 20 to 30% too narrow, by our tests."], "caution": "Some of these results are doubtful; see the notes after them.", "structure": {"cell": {"a": 6.248, "b": 5.41, "c": 5.039}, "sites": [["Ga", "2a", 0, 0.1661, 0], ["Al", "2a", 0, 0.8314, 0.4996], ["Al", "4b", 0.2499, 0.3339, 0.4995], ["N", "2a", 0, 0.1651, 0.3899], ["N", "2a", 0, 0.8248, 0.876], ["N", "4b", 0.2444, 0.6631, 0.3758]], "relaxed_in": "r²SCAN", "starting_structure": "a calculated one from the Alexandria database"}, "values": {"spontaneous_polarisation_μC_per_cm2": 135, "switching_barrier_upper_bound_meV_per_atom": 169, "polar_well_depth_upper_bound_meV_per_atom": 169, "ideal_switching_field_upper_bound_MV_per_cm": 41.4, "its_components_along_the_axes_μC_per_cm2": {"c": 135}, "quanta_between_branches_μC_per_cm2": {"c": 47.4}, "shifts_along_the_polarisation_Å": {"Ga": 0.61, "Al1": 0.61, "Al2": 0.61, "N1": 0.05, "N2": -0.02, "N3": -0.02}, "reference_band_gap_eV": 3.28, "reference_energy_above_the_crystal_meV_per_atom": 169, "reference_structure": {"space_group": "Pmmn", "origin_choice": 2, "cell": {"a": 4.269, "b": 6.598, "c": 5.713}, "sites": [["Ga", "2a", 0.25, 0.25, 0.1666], ["Al", "2b", 0.25, 0.75, 0.1672], ["Al", "4e", 0.25, 0.5003, 0.6665], ["N", "2a", 0.25, 0.25, 0.8267], ["N", "2b", 0.25, 0.75, 0.8341], ["N", "4e", 0.25, 0.505, 0.3364]]}}, "ground_state": {"method": "r²SCAN", "program": "dft", "energy_above_hull_meV_per_atom": 2, "magnetic_order": "none"}, "notes_on_the_results": {"notes": ["The path has a gap at every point that was calculated.", "Another reference, in space group I4/mmm, lies 268 meV per atom above the crystal. Its unrelaxed path's barrier is 409 meV per atom. It gives the same polarisation.", "The search went on to far references, which take a large shear, or a shift of over 1.2 Å for some atom or 0.56 Å as a root mean square. Their paths' values are printed only for comparison, since a real crystal may well not switch by so long a route.", "A far one, in space group Pmna, lies 648 meV per atom above the crystal. Its unrelaxed path's barrier is 674 meV per atom, and it carries 6.9 μC/cm².", "A far one, in space group P2_1/c, lies 676 meV per atom above the crystal. Its unrelaxed path's barrier is 891 meV per atom, and it carries 6.9 μC/cm²."]}, "run_times": {"this_property": ["r²SCAN relaxation, 6 runs (16 atoms): from 8 s (60 k-points, 2 steps) to 17 s (54 k-points, 12 steps) on 4 vCPUs (AMD EPYC), summing to 70 s.", "r²SCAN relaxation, 2 runs (16 atoms): 7 s (48 k-points, 2 steps) and 15 s (54 k-points, 15 steps) on 16 vCPUs (AMD EPYC).", "r²SCAN single point, 4 runs: from 7 s (8 atoms, 600 k-points) to 12 s (16 atoms, 240 k-points) on 4 vCPUs (AMD EPYC), summing to 40 s.", "r²SCAN single point (16 atoms, 200 k-points): 6 s on 16 vCPUs (AMD EPYC).", "r²SCAN single point with band energies, 3 runs (16 atoms): from 5 s (60 k-points, bands at 89 k-points) to 7 s (48 k-points, bands at 113 k-points) on 16 vCPUs (AMD EPYC), summing to 19 s.", "r²SCAN single point with band energies, 6 runs: from 4 s (8 atoms, 128 k-points, bands at 10 k-points) to 8 s (16 atoms, 48 k-points, bands at 20 k-points) on 4 vCPUs (AMD EPYC), summing to 37 s.", "r²SCAN single point with Berry-phase polarisation, 25 runs (16 atoms): from 14 s (120 k-points) to 50 s (294 k-points) on 4 vCPUs (AMD EPYC), summing to 13 min.", "r²SCAN single point with Berry-phase polarisation, 10 runs (16 atoms, 294 k-points): 19 to 31 s each on 16 vCPUs (AMD EPYC), summing to 3.9 min.", "The learned potential PET-OMat, screening of polarisation-switching paths (16 atoms, 5 paths): 29 s on 4 vCPUs (AMD EPYC).", "Together these used 2.3 vCPU-hours."]}}